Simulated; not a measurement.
{"formula": "Na3Sc2MoO6", "space_group": "C2/m", "property": "electric field gradients and quadrupole couplings", "method": {"name": "r²SCAN+U (U = 2.7 eV on Mo)", "program": "dft", "known_error": "In our tests on 74 crystals, none a known magnet or with a U, 83 quadrupole couplings lay typically 10% from the measured ones, but small ones can be far off, and in four salts with nearly degenerate d orbitals Fe's Mössbauer splittings were mostly 1.6 to 3 times too large."}, "notes": ["The gradients are for atoms at rest. Vzz is the tensor's principal value of largest size. A coupling is the size of eQVzz/h, for the isotope's tabulated quadrupole moment Q (Stone, IAEA, INDC(NDS)-0833, 2021). A site's number counts its element's sites in the structure's order.", "The gradients are those of the magnetic state, whose order, uneven filling of the orbitals or slight distortion can give a site a gradient or an asymmetry that the structure's symmetry forbids. Where it makes a site's atoms differ, the largest is given. An NQR line leaves out the hyperfine field of that order, which would split it.", "The remaining notes are on the crystal's structure and ground state.", "The gap in r²SCAN+U may be too narrow, but a U on Mo or W can also open a gap in a crystal that is really a metal.", "r²SCAN+U can choose the wrong magnetic order, or give one to a crystal that really has none."], "structure": {"cell": {"a": 5.473, "b": 9.48, "c": 5.694, "beta": 108.68}, "sites": [["Na", "2a", 0, 0, 0], ["Na", "4g", 0, 0.3347, 0], ["Sc", "4h", 0, 0.1668, 0.5], ["Mo", "2d", 0, 0.5, 0.5], ["O", "4i", 0.2308, 0, 0.7075], ["O", "8j", 0.2383, 0.3308, 0.7073]], "relaxed_in": "r²SCAN+U (U = 2.7 eV on Mo)", "starting_structure": "a calculated one from the Alexandria database"}, "values": {"sites": {"Na1": {"Vzz_1e21_V_per_m2": -0.7, "asymmetry": 0.09, "Vzz_axis": "at 45° to its shortest bond (to O)", "isotope": "23Na", "quadrupole_coupling_size_MHz": 1.77, "highest_NQR_line_MHz": 0.884}, "Na2": {"Vzz_1e21_V_per_m2": -0.7, "asymmetry": 0.04, "Vzz_axis": "at 48° to its shortest bond (to O)", "isotope": "23Na", "quadrupole_coupling_size_MHz": 1.75, "highest_NQR_line_MHz": 0.878}, "Sc": {"Vzz_1e21_V_per_m2": 2.08, "asymmetry": 0.01, "isotope": "45Sc", "quadrupole_coupling_size_MHz": 11.1, "highest_NQR_line_MHz": 2.37}, "Mo": {"Vzz_1e21_V_per_m2": 1.91, "asymmetry": 0.03, "isotope": "95Mo", "quadrupole_coupling_size_MHz": 1.01, "highest_NQR_line_MHz": 0.304}, "O1": {"Vzz_1e21_V_per_m2": 3.41, "asymmetry": 0.02, "isotope": "17O", "quadrupole_coupling_size_MHz": 2.11, "highest_NQR_line_MHz": 0.633}, "O2": {"Vzz_1e21_V_per_m2": 3.42, "asymmetry": 0.01, "isotope": "17O", "quadrupole_coupling_size_MHz": 2.12, "highest_NQR_line_MHz": 0.636}}}, "ground_state": {"method": "r²SCAN+U", "program": "dft", "energy_above_hull_meV_per_atom": 0, "magnetic_order": "antiferromagnetic"}, "run_times": {"this_property": ["r²SCAN+U single point with electric field gradients (24 atoms, 147 k-points, spin-polarised): 26 s on 16 vCPUs (Intel Xeon)."]}}